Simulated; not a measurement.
{"formula": "Sc3MgIn", "space_group": "Cmcm", "property": "a calculation that gave no result", "of": {"calculation": "magnetocrystalline anisotropy", "settings": {"functional": "r2SCAN", "self-consistent": false}}, "method": {"name": "magnetocrystalline anisotropy, for the crystal as relaxed in r²SCAN", "program": "dft"}, "notes": ["The remaining notes are on the crystal's structure and ground state.", "r²SCAN can give a metal moments that are too large, or that the real one lacks, and can choose the wrong order."], "caution": "The crystal's structure or ground state is in some doubt; see the notes after the results.", "structure": {"cell": {"a": 4.846, "b": 19.636, "c": 4.846}, "sites": [["Sc", "4c", 0, 0.0532, 0.25], ["Sc", "4c", 0, 0.2498, 0.25], ["Sc", "4c", 0, 0.4454, 0.25], ["Mg", "4c", 0, 0.8484, 0.25], ["In", "4c", 0, 0.6539, 0.25]], "relaxed_in": "r²SCAN", "starting_structure": "a calculated one from the Alexandria database"}, "ground_state": {"method": "r²SCAN", "program": "dft", "energy_above_hull_meV_per_atom": 19, "magnetic_order": "ferrimagnetic", "kind_of_order_is_decided_in_this_method": false}, "notes_on_the_results": {"notes": ["The anisotropy is not settled, since the spins' response to spin–orbit coupling could not be solved.", "The remaining notes are on the crystal's structure and ground state.", "The magnetic order is undecided, since the lowest states are too close to rank with confidence."]}, "run_times": {"this_calculation": ["r²SCAN single point with force-theorem magnetic anisotropy, stopped by an error (10 atoms, 216 k-points, spin-polarised): 46 s on 16 vCPUs (AMD EPYC)."]}}